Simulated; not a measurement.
{"material": "amorphous Si₆₄C₃₆ at 2.618 g/cm³", "nominal_atomic_percent": {"C": 36.0, "Si": 64.0}, "how_its_cells_were_made": "Learned potentials (NEPs) cooled 6 melts of about 100 atoms (starting temperature 3400 to 3800 K) at 7.7 to 130 K/ps, at the stated density. Of several coolings of each, the amorphous one of lowest energy was annealed by the learned potential PET-MAD. The amorphous ones were 2 from NEP89 and 4 from the NEP fitted to PBEsol. VASP, in r²SCAN+rVV10 without spin, then relaxed each glass's atoms at 0 K. Springs hindered gas molecules from forming while it was hot. The density is an input. So fast a quench leaves far more dangling bonds than a real film has, and the composition may really crystallise or unmix.", "cell": "Number 3 of 6. One cell's values scatter about the glass's.", "atoms_in_the_cell": {"C": 36, "Si": 64}, "structure": {"method": "A learned potential's quench, last relaxed in r²SCAN+rVV10 by our DFT code.", "cubic_cell_side_angstrom": 11.225, "positions_angstrom": {"C": [[4.67, 8.94, 7.31], [0.66, 4.86, 6.63], [5.41, 6.33, 7.98], [6.52, 10.61, 9.13], [2.67, 1.78, 0.6], [8.66, 10.35, 0.13], [2.11, 4.84, 0.3], [0.75, 2.31, 8.53], [2.27, 6.94, 8.78], [2.57, 0.5, 0.11], [0.51, 10.58, 7.6], [5.2, 8.32, 4.22], [6.05, 7.98, 1.32], [2.93, 6.81, 5.91], [6.27, 7.17, 8.98], [1.74, 2.89, 9.29], [7.06, 1.47, 6.65], [4.63, 2.29, 4.76], [2.58, 4.12, 4.27], [11.09, 7.81, 6.65], [4.73, 3.8, 2.13], [4.21, 0.73, 7.35], [9.23, 0.85, 8.86], [3.17, 6.53, 2.77], [5.28, 5.33, 4.89], [1.84, 9.71, 7.77], [4.41, 6.17, 11.12], [9.53, 9.36, 0.47], [9.22, 9.0, 8.82], [3.68, 3.95, 7.04], [0.94, 9.03, 10.74], [9.37, 10.6, 6.16], [10.22, 2.01, 6.07], [6.86, 6.96, 0.91], [3.98, 9.1, 10.29], [3.04, 7.94, 2.0]], "Si": [[2.22, 8.73, 9.42], [4.32, 7.92, 0.52], [2.7, 2.23, 4.04], [1.58, 5.45, 3.34], [1.2, 0.43, 4.03], [3.86, 2.09, 1.96], [5.91, 0.67, 7.89], [8.37, 10.51, 9.48], [9.93, 2.9, 4.38], [2.45, 9.98, 4.87], [6.97, 3.25, 7.51], [6.02, 8.68, 5.91], [1.21, 8.07, 1.21], [3.7, 5.23, 1.35], [7.88, 0.51, 1.15], [0.06, 0.03, 2.02], [2.42, 4.91, 6.02], [10.45, 2.99, 0.42], [3.83, 7.19, 7.5], [8.16, 7.38, 8.54], [2.99, 5.66, 10.02], [4.46, 3.99, 3.98], [9.11, 4.13, 8.26], [7.9, 5.92, 2.08], [4.71, 11.09, 2.23], [1.61, 8.32, 6.21], [8.9, 8.29, 3.63], [9.76, 5.22, 0.62], [4.13, 10.74, 11.2], [9.01, 2.51, 9.88], [1.53, 3.09, 11.16], [3.45, 10.36, 6.98], [5.49, 2.7, 9.47], [11.17, 0.64, 8.98], [0.48, 6.38, 7.89], [9.76, 1.73, 2.2], [9.83, 7.07, 5.41], [7.69, 6.88, 6.31], [7.1, 5.48, 4.49], [11.05, 3.26, 7.22], [10.35, 8.41, 10.3], [8.85, 1.03, 6.98], [7.08, 3.81, 10.73], [7.67, 3.3, 3.92], [6.38, 1.58, 4.84], [11.05, 0.28, 5.91], [10.43, 9.12, 2.1], [8.03, 9.92, 5.09], [6.87, 11.05, 3.17], [6.05, 0.64, 10.56], [6.63, 3.83, 1.8], [10.26, 9.38, 7.35], [3.93, 2.23, 6.43], [4.16, 6.76, 4.43], [0.73, 5.76, 1.2], [9.87, 6.12, 9.58], [3.78, 9.23, 3.25], [11.01, 5.15, 4.92], [5.41, 4.9, 6.82], [6.57, 8.63, 2.97], [5.45, 8.99, 9.02], [3.35, 3.74, 8.85], [0.88, 10.93, 11.01], [6.21, 6.11, 10.56]]}}, "density": {"method": "It's an input.", "g_per_cm3": 2.62}, "pressure": {"method": "The static pressure at that density, in r²SCAN+rVV10 by our DFT code.", "known_error": "It was within 1.5 GPa of VASP's in 19 films. It depends on the quench, and isn't a prediction of a deposited film's stress.", "gpa": -2.9}, "thermal_conductivity": {"method": "Calculated by the harmonic theory of Allen and Feldman, in r²SCAN+rVV10 without spin, by our plane-wave PAW DFT code. That relaxed the cell's atoms again at its volume, to 0.003 eV/Å, and found its force constants by perturbation theory, at 500 eV and the k-point (¼, ¼, ¼). They were interpolated to 4×4×4 wavevectors. The long-ranged forces of the Born charges are left out in this cell, where the filled and empty levels at that k-point, which may be a defect's, lie within 0.5 eV, and the levels there are smeared by 0.05 eV. A mode's diffusivity sums its couplings to the others by the heat flux, and we gave that sum's delta function a Gaussian's standard deviation of 1.4 meV, which is four spacings of the lower half of the modes. The modes have Bose–Einstein statistics, and the structure is frozen at every temperature. Anharmonicity, the long free paths of sound waves, any electrons' heat and a film's interfaces are left out.", "known_error": "It failed its check, and can read far too low. For 17 films of silicon nitride, silicon and carbon at room temperature, it gave a median 0.7 of the measured value, and 0.4 to 1.0 for eight in ten. It told them apart no better than one constant does. Hydrogenated silicon came out at a third of the measured value, and a bulk diamond-like carbon at under a tenth. Three carbon films read 0.8 to 1.5 at room temperature, and 0.4 to 0.9 at 100 K.", "cautions": ["Some of these results are doubtful; see the notes after them."], "at_300_k_w_per_m_k": 0.955, "along_x_y_and_z_at_300_k_w_per_m_k": [0.905, 0.984, 0.977], "by_temperature_w_per_m_k": {"100 K": 0.457, "150 K": 0.672, "200 K": 0.81, "250 K": 0.898, "300 K": 0.955, "400 K": 1.02, "500 K": 1.06, "600 K": 1.08}, "notes_on_the_results": {"cautions": ["In this cell, halving or doubling the Gaussian changes the value at 300 K by 12%.", "In this cell, halving or doubling the Gaussian changes the value at 100 K by 22%."]}}, "run_times": ["r²SCAN+rVV10 relaxation, perturbation theory and Allen–Feldman sums in our DFT code (100 atoms): 531 s on 16 vCPUs (AMD EPYC)."]}